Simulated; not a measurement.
{"material": "amorphous Ti₀.₉Tb₀.₁O₁.₉₅ on 4H-SiC", "family": "amorphous insulators on GaN and silicon carbide", "design": {"channel": "4H-SiC", "host": "Ti", "guest": "Tb", "share": 0.1, "nitrogen": 0}, "what": "one periodic stack of amorphous Ti₀.₉Tb₀.₁O₁.₉₅ and 4H-SiC(0001), with two interfaces", "formula": "Tb4Ti31C120H24O80Si120", "method": "Quenched from the melt with the learned potential PET-MAD, and partly relaxed in r²SCAN (our DFT code) with the channel's inner planes held. The barriers use this stack's line-up, HSE06 edges for the channel, and dielectric-dependent PBE0 edges for the vibrating glass. The channel is two mirrored halves, whose backs are capped with hydrogen and face each other across a gap.", "check_against_measurements": {"summary": "Barriers for holes were compared with 18 photoemission values from three groups, mostly of simple oxides on GaN. A change of insulator within one group's values was 0.63 eV off, against 1.03 eV for predicting no change, but among the metal oxides alone it was hardly better than predicting no change. Barriers for electrons failed the same check (1.6 eV off, no better than no change), and oxynitrides, the interface's own dipole and the other properties are unchecked.", "properties": {"barrier for holes": {"bar": "missed, with an error in a change of 0.63 eV, where 0.5 was allowed and predicting no change gives 1.03", "least_change_taken_as_resolved": "0.65 eV"}}, "failed": {"barrier for electrons": "an error in a change of 1.63 eV, against a bar of 0.50 and 1.60 for predicting no change"}}, "known_limit": "Against 12 measured cases on GaN and SiC, ten of this method's conduction edges were within about 0.8 eV, as often high as low. MgO's was about 3 eV too low, and that of an oxide of Al and Ti 1.5 eV too high. So a change in the barrier for electrons between insulators was no better than predicting none. Where our DFT code holds a lanthanide's 4f shell in the core, it uses pslibrary's PAW files with an added f projector. That projector was set by agreement with VASP, so a repeat in VASP isn't wholly independent.", "caveats": ["The learned potential treated Tb as Y. DFT has Tb with its 4f shell in the core, so the edges leave out any 4f levels.", "By our own rule, a cell is partly crystallised if its cations' strongest Bragg peak is over half a perfect crystal's. Glassy ones have 0.15 to 0.4 of it, and some lie between.", "The hybrid's gaps of these glasses can miss those of real films by about 2 eV either way. Silica's is 9.9 eV against a measured 8.9 (Afanas'ev and Stesmans, 2000), and MgO's barriers on GaN are 2.3 eV for holes and 0.1 for electrons, against a measured 1.2 and 2.8 (Supardan and colleagues, 2019)."], "quench_ps": 13.8, "partly_crystallised": false, "strongest_bragg_peak_of_the_cations": 0.208, "barriers_ev": {"electrons": -0.511, "holes": 2.078}, "r2scan_gap_at_one_k_point_ev": 1.529, "largest_force_left_ev_angstrom": 0.059, "structure_from_learned_potential": {"lattice_angstrom": [[9.228, 5.328, 0.0], [-9.228, 5.328, 0.0], [0.0, 0.0, 44.421]], "sites_fractional": [["Si", 0.0007, 0.502, 0.616], ["Si", 0.1613, 0.8346, 0.6168], ["Si", 0.9981, 0.001, 0.6168], ["Si", 0.1637, 0.3327, 0.6184], ["Si", 0.3308, 0.67, 0.6172], ["Si", 0.3343, 0.1689, 0.6171], ["Si", 0.4989, 0.5044, 0.6187], ["Si", 0.662, 0.8336, 0.6172], ["Si", 0.494, 0.0015, 0.6175], ["Si", 0.6681, 0.3379, 0.6166], ["Si", 0.8311, 0.6728, 0.6171], ["Si", 0.8334, 0.1709, 0.6163], ["C", 0.1655, 0.6688, 0.6026], ["C", 0.3298, 0.0014, 0.6023], ["C", 0.1663, 0.1681, 0.6037], ["C", 0.3311, 0.501, 0.6042], ["C", 0.4978, 0.8363, 0.6032], ["C", 0.5007, 0.3382, 0.6035], ["C", 0.6632, 0.6681, 0.6026], ["C", 0.8305, 0.0011, 0.6032], ["C", 0.6637, 0.1683, 0.6031], ["C", 0.8335, 0.5048, 0.6032], ["C", 0.9967, 0.8353, 0.6021], ["C", 0.0013, 0.3355, 0.6021], ["Si", 0.1667, 0.667, 0.5603], ["Si", 0.3327, 0.0003, 0.5603], ["Si", 0.1666, 0.1668, 0.5607], ["Si", 0.3328, 0.5, 0.561], ["Si", 0.4997, 0.834, 0.5605], ["Si", 0.5003, 0.3345, 0.5607], ["Si", 0.6658, 0.6667, 0.5604], ["Si", 0.8326, 0.9998, 0.5605], ["Si", 0.6658, 0.1667, 0.5605], ["Si", 0.8333, 0.501, 0.5604], ["Si", 0.9993, 0.8336, 0.5601], ["Si", 0.0008, 0.3338, 0.5601], ["C", 0.1667, 0.5, 0.5462], ["C", 0.3333, 0.8333, 0.5462], ["C", 0.1667, 1.0, 0.5462], ["C", 0.3333, 0.3333, 0.5462], ["C", 0.5, 0.6667, 0.5462], ["C", 0.5, 0.1667, 0.5462], ["C", 0.6667, 0.5, 0.5462], ["C", 0.8333, 0.8333, 0.5462], ["C", 0.6667, 1.0, 0.5462], ["C", 0.8333, 0.3333, 0.5462], ["C", 0.0, 0.6667, 0.5462], ["C", 0.0, 0.1667, 0.5462], ["Si", 0.1667, 0.5, 0.5036], ["Si", 0.3333, 0.8333, 0.5036], ["Si", 0.1667, 1.0, 0.5036], ["Si", 0.3333, 0.3333, 0.5036], ["Si", 0.5, 0.6667, 0.5036], ["Si", 0.5, 0.1667, 0.5036], ["Si", 0.6667, 0.5, 0.5036], ["Si", 0.8333, 0.8333, 0.5036], ["Si", 0.6667, 1.0, 0.5036], ["Si", 0.8333, 0.3333, 0.5036], ["Si", 0.0, 0.6667, 0.5036], ["Si", 0.0, 0.1667, 0.5036], ["C", 0.1667, 0.6667, 0.4894], ["C", 0.3333, 0.0, 0.4894], ["C", 0.1667, 0.1667, 0.4894], ["C", 0.3333, 0.5, 0.4894], ["C", 0.5, 0.8333, 0.4894], ["C", 0.5, 0.3333, 0.4894], ["C", 0.6667, 0.6667, 0.4894], ["C", 0.8333, 0.0, 0.4894], ["C", 0.6667, 0.1667, 0.4894], ["C", 0.8333, 0.5, 0.4894], ["C", 0.0, 0.8333, 0.4894], ["C", 0.0, 0.3333, 0.4894], ["Si", 0.1667, 0.6667, 0.4469], ["Si", 0.3333, 0.0, 0.4469], ["Si", 0.1667, 0.1667, 0.4469], ["Si", 0.3333, 0.5, 0.4469], ["Si", 0.5, 0.8333, 0.4469], ["Si", 0.5, 0.3333, 0.4469], ["Si", 0.6667, 0.6667, 0.4469], ["Si", 0.8333, 0.0, 0.4469], ["Si", 0.6667, 0.1667, 0.4469], ["Si", 0.8333, 0.5, 0.4469], ["Si", 0.0, 0.8333, 0.4469], ["Si", 0.0, 0.3333, 0.4469], ["C", 1.0, 0.5, 0.4328], ["C", 0.1667, 0.8333, 0.4328], ["C", 0.0, 0.0, 0.4328], ["C", 0.1667, 0.3333, 0.4328], ["C", 0.3333, 0.6667, 0.4328], ["C", 0.3333, 0.1667, 0.4328], ["C", 0.5, 0.5, 0.4328], ["C", 0.6667, 0.8333, 0.4328], ["C", 0.5, 1.0, 0.4328], ["C", 0.6667, 0.3333, 0.4328], ["C", 0.8333, 0.6667, 0.4328], ["C", 0.8333, 0.1667, 0.4328], ["Si", 1.0, 0.5, 0.3902], ["Si", 0.1667, 0.8333, 0.3902], ["Si", 0.0, 0.0, 0.3902], ["Si", 0.1667, 0.3333, 0.3902], ["Si", 0.3333, 0.6667, 0.3902], ["Si", 0.3333, 0.1667, 0.3902], ["Si", 0.5, 0.5, 0.3902], ["Si", 0.6667, 0.8333, 0.3902], ["Si", 0.5, 1.0, 0.3902], ["Si", 0.6667, 0.3333, 0.3902], ["Si", 0.8333, 0.6667, 0.3902], ["Si", 0.8333, 0.1667, 0.3902], ["C", 0.1667, 0.6667, 0.376], ["C", 0.3333, 0.0, 0.376], ["C", 0.1667, 0.1667, 0.376], ["C", 0.3333, 0.5, 0.376], ["C", 0.5, 0.8333, 0.376], ["C", 0.5, 0.3333, 0.376], ["C", 0.6667, 0.6667, 0.376], ["C", 0.8333, 0.0, 0.376], ["C", 0.6667, 0.1667, 0.376], ["C", 0.8333, 0.5, 0.376], ["C", 0.0, 0.8333, 0.376], ["C", 0.0, 0.3333, 0.376], ["H", 0.1667, 0.6667, 0.3519], ["H", 0.3333, 0.0, 0.3519], ["H", 0.1667, 0.1667, 0.3519], ["H", 0.3333, 0.5, 0.3519], ["H", 0.5, 0.8333, 0.3519], ["H", 0.5, 0.3333, 0.3519], ["H", 0.6667, 0.6667, 0.3519], ["H", 0.8333, 0.0, 0.3519], ["H", 0.6667, 0.1667, 0.3519], ["H", 0.8333, 0.5, 0.3519], ["H", 0.0, 0.8333, 0.3519], ["H", 0.0, 0.3333, 0.3519], ["Si", 0.0034, 0.5031, 1.0], ["Si", 0.1666, 0.831, 1.0], ["Si", 0.0017, 0.0047, 0.9991], ["Si", 0.1685, 0.3351, 0.0016], ["Si", 0.332, 0.6675, 0.0001], ["Si", 0.3397, 0.1693, 0.9989], ["Si", 0.5014, 0.5014, 0.0014], ["Si", 0.6677, 0.8332, 0.0011], ["Si", 0.5079, 0.997, 0.9969], ["Si", 0.6661, 0.3361, 0.0], ["Si", 0.8347, 0.6691, 0.0004], ["Si", 0.8364, 0.1721, 0.002], ["C", 0.1678, 0.6673, 0.0154], ["C", 0.3386, 0.9998, 0.0117], ["C", 0.1706, 0.1674, 0.0138], ["C", 0.3347, 0.5023, 0.0141], ["C", 0.5005, 0.8321, 0.014], ["C", 0.5007, 0.3351, 0.015], ["C", 0.6683, 0.6678, 0.0151], ["C", 0.8341, 0.0017, 0.0143], ["C", 0.6662, 0.1674, 0.0134], ["C", 0.8352, 0.5019, 0.0136], ["C", 0.0016, 0.8372, 0.0133], ["C", 0.0027, 0.3372, 0.0154], ["Si", 0.1669, 0.6667, 0.057], ["Si", 0.3349, 1.0, 0.0555], ["Si", 0.1675, 0.1664, 0.0564], ["Si", 0.3335, 0.5006, 0.0568], ["Si", 0.4997, 0.8334, 0.0565], ["Si", 0.4999, 0.3334, 0.0569], ["Si", 0.667, 0.6668, 0.0571], ["Si", 0.8336, 0.0001, 0.0568], ["Si", 0.6657, 0.1663, 0.0563], ["Si", 0.8337, 0.5004, 0.0564], ["Si", 0.0003, 0.8343, 0.0563], ["Si", 0.0005, 0.3344, 0.0572], ["C", 0.1667, 0.5, 0.0707], ["C", 0.3333, 0.8333, 0.0707], ["C", 0.1667, 1.0, 0.0707], ["C", 0.3333, 0.3333, 0.0707], ["C", 0.5, 0.6667, 0.0707], ["C", 0.5, 0.1667, 0.0707], ["C", 0.6667, 0.5, 0.0707], ["C", 0.8333, 0.8333, 0.0707], ["C", 0.6667, 1.0, 0.0707], ["C", 0.8333, 0.3333, 0.0707], ["C", 0.0, 0.6667, 0.0707], ["C", 0.0, 0.1667, 0.0707], ["Si", 0.1667, 0.5, 0.1134], ["Si", 0.3333, 0.8333, 0.1134], ["Si", 0.1667, 1.0, 0.1134], ["Si", 0.3333, 0.3333, 0.1134], ["Si", 0.5, 0.6667, 0.1134], ["Si", 0.5, 0.1667, 0.1134], ["Si", 0.6667, 0.5, 0.1134], ["Si", 0.8333, 0.8333, 0.1134], ["Si", 0.6667, 1.0, 0.1134], ["Si", 0.8333, 0.3333, 0.1134], ["Si", 0.0, 0.6667, 0.1134], ["Si", 0.0, 0.1667, 0.1134], ["C", 0.1667, 0.6667, 0.1276], ["C", 0.3333, 0.0, 0.1276], ["C", 0.1667, 0.1667, 0.1276], ["C", 0.3333, 0.5, 0.1276], ["C", 0.5, 0.8333, 0.1276], ["C", 0.5, 0.3333, 0.1276], ["C", 0.6667, 0.6667, 0.1276], ["C", 0.8333, 0.0, 0.1276], ["C", 0.6667, 0.1667, 0.1276], ["C", 0.8333, 0.5, 0.1276], ["C", 0.0, 0.8333, 0.1276], ["C", 0.0, 0.3333, 0.1276], ["Si", 0.1667, 0.6667, 0.1701], ["Si", 0.3333, 0.0, 0.1701], ["Si", 0.1667, 0.1667, 0.1701], ["Si", 0.3333, 0.5, 0.1701], ["Si", 0.5, 0.8333, 0.1701], ["Si", 0.5, 0.3333, 0.1701], ["Si", 0.6667, 0.6667, 0.1701], ["Si", 0.8333, 0.0, 0.1701], ["Si", 0.6667, 0.1667, 0.1701], ["Si", 0.8333, 0.5, 0.1701], ["Si", 0.0, 0.8333, 0.1701], ["Si", 0.0, 0.3333, 0.1701], ["C", 1.0, 0.5, 0.1841], ["C", 0.1667, 0.8333, 0.1841], ["C", 0.0, 0.0, 0.1841], ["C", 0.1667, 0.3333, 0.1841], ["C", 0.3333, 0.6667, 0.1841], ["C", 0.3333, 0.1667, 0.1841], ["C", 0.5, 0.5, 0.1841], ["C", 0.6667, 0.8333, 0.1841], ["C", 0.5, 1.0, 0.1841], ["C", 0.6667, 0.3333, 0.1841], ["C", 0.8333, 0.6667, 0.1841], ["C", 0.8333, 0.1667, 0.1841], ["Si", 1.0, 0.5, 0.2267], ["Si", 0.1667, 0.8333, 0.2267], ["Si", 0.0, 0.0, 0.2267], ["Si", 0.1667, 0.3333, 0.2267], ["Si", 0.3333, 0.6667, 0.2267], ["Si", 0.3333, 0.1667, 0.2267], ["Si", 0.5, 0.5, 0.2267], ["Si", 0.6667, 0.8333, 0.2267], ["Si", 0.5, 1.0, 0.2267], ["Si", 0.6667, 0.3333, 0.2267], ["Si", 0.8333, 0.6667, 0.2267], ["Si", 0.8333, 0.1667, 0.2267], ["C", 0.1667, 0.6667, 0.2409], ["C", 0.3333, 0.0, 0.2409], ["C", 0.1667, 0.1667, 0.2409], ["C", 0.3333, 0.5, 0.2409], ["C", 0.5, 0.8333, 0.2409], ["C", 0.5, 0.3333, 0.2409], ["C", 0.6667, 0.6667, 0.2409], ["C", 0.8333, 0.0, 0.2409], ["C", 0.6667, 0.1667, 0.2409], ["C", 0.8333, 0.5, 0.2409], ["C", 0.0, 0.8333, 0.2409], ["C", 0.0, 0.3333, 0.2409], ["H", 0.1667, 0.6667, 0.265], ["H", 0.3333, 0.0, 0.265], ["H", 0.1667, 0.1667, 0.265], ["H", 0.3333, 0.5, 0.265], ["H", 0.5, 0.8333, 0.265], ["H", 0.5, 0.3333, 0.265], ["H", 0.6667, 0.6667, 0.265], ["H", 0.8333, 0.0, 0.265], ["H", 0.6667, 0.1667, 0.265], ["H", 0.8333, 0.5, 0.265], ["H", 0.0, 0.8333, 0.265], ["H", 0.0, 0.3333, 0.265], ["O", 0.3555, 0.2637, 0.9051], ["O", 0.4399, 0.007, 0.7613], ["O", 0.8502, 0.4712, 0.7049], ["O", 0.6535, 0.2643, 0.8087], ["O", 0.3609, 0.0528, 0.8713], ["Ti", 0.76, 0.8414, 0.7386], ["O", 0.4117, 0.9696, 0.8175], ["O", 0.1573, 0.6669, 0.7268], ["O", 0.3004, 0.4948, 0.7059], ["O", 0.6322, 0.1239, 0.8566], ["Ti", 0.4897, 0.1687, 0.6781], ["O", 0.4385, 0.2659, 0.7674], ["Ti", 0.7612, 0.1185, 0.7214], ["O", 0.7134, 0.235, 0.7488], ["O", 0.3631, 0.1826, 0.9624], ["O", 0.5433, 0.3153, 0.7087], ["O", 0.0194, 0.5163, 0.9633], ["O", 0.6568, 0.7636, 0.9128], ["Ti", 0.1958, 0.4378, 0.8792], ["O", 0.5097, 0.8581, 0.8926], ["O", 0.0731, 0.0122, 0.8847], ["O", 0.0568, 0.2679, 0.9073], ["O", 0.4132, 0.7253, 0.774], ["O", 0.1165, 0.6193, 0.7936], ["O", 0.1596, 0.2573, 0.8594], ["Ti", 0.8372, 0.8658, 0.6769], ["O", 0.8177, 0.5326, 0.777], ["Ti", 0.1032, 0.0794, 0.7548], ["O", 0.3188, 0.6697, 0.9628], ["O", 0.909, 0.992, 0.7579], ["Ti", 0.6198, 0.9163, 0.9302], ["O", 0.5607, 0.4923, 0.8071], ["Ti", 0.5184, 0.191, 0.7419], ["O", 0.611, 0.6765, 0.7074], ["O", 0.0082, 0.8534, 0.8304], ["O", 0.6641, 0.8217, 0.9639], ["O", 0.954, 0.292, 0.7093], ["O", 0.154, 0.8055, 0.9639], ["Ti", 0.7292, 0.4993, 0.878], ["O", 0.1577, 0.3215, 0.6556], ["O", 0.9398, 0.3246, 0.7971], ["O", 0.6554, 0.8201, 0.6545], ["Ti", 0.29, 0.6235, 0.7379], ["O", 0.193, 0.7537, 0.8542], ["Tb", 0.6945, 0.5342, 0.6906], ["Ti", 0.7836, 0.1949, 0.8203], ["O", 0.8702, 0.5322, 0.8399], ["O", 0.1326, 0.552, 0.9017], ["O", 0.475, 0.0041, 0.6542], ["O", 0.8417, 0.4045, 0.8907], ["Ti", 0.2611, 0.1621, 0.874], ["O", 0.3562, 0.179, 0.6537], ["O", 0.9867, 0.9922, 0.6537], ["Ti", 0.03, 0.5878, 0.8687], ["Ti", 0.4886, 0.1429, 0.8358], ["Ti", 0.7245, 0.4672, 0.8101], ["O", 0.6471, 0.9483, 0.7447], ["O", 0.5957, 0.3579, 0.8576], ["Ti", 0.1408, 0.3141, 0.6965], ["O", 0.3943, 0.5585, 0.879], ["O", 0.6694, 0.1584, 0.6942], ["O", 0.5386, 0.9808, 0.9604], ["Tb", 0.2803, 0.8295, 0.6877], ["O", 0.9917, 0.4902, 0.6529], ["O", 0.1541, 0.1801, 0.717], ["O", 0.4257, 0.7628, 0.7091], ["O", 0.151, 0.8288, 0.6527], ["O", 0.3875, 0.0498, 0.7087], ["O", 0.503, 0.5182, 0.6559], ["O", 0.1471, 0.9481, 0.7651], ["O", 0.3246, 0.4795, 0.8041], ["Ti", 0.5325, 0.9295, 0.778], ["O", 0.9475, 0.6868, 0.8876], ["Ti", 0.664, 0.6393, 0.9419], ["O", 0.6638, 0.7254, 0.7709], ["O", 0.1222, 0.4811, 0.8467], ["Ti", 0.9239, 0.8297, 0.8645], ["Ti", 0.5091, 0.2852, 0.9342], ["O", 0.6379, 0.4879, 0.9159], ["Ti", 0.1341, 0.4662, 0.8006], ["O", 0.712, 0.6615, 0.8636], ["Tb", 0.1737, 0.8417, 0.8036], ["Ti", 0.3533, 0.3138, 0.7979], ["Ti", 0.9617, 0.1173, 0.8764], ["Ti", 0.1698, 0.6671, 0.9417], ["O", 0.8074, 0.9847, 0.7023], ["O", 0.8881, 0.2149, 0.8566], ["O", 0.2574, 0.828, 0.9132], ["Ti", 0.8534, 0.3458, 0.6761], ["O", 0.7841, 0.0745, 0.9124], ["O", 0.8218, 0.6871, 0.6538], ["O", 0.8237, 0.9355, 0.8644], ["O", 0.1534, 0.4527, 0.7573], ["O", 0.8437, 0.1937, 0.6522], ["O", 0.5814, 0.1855, 0.9135], ["Tb", 0.9414, 0.465, 0.7487], ["Ti", 0.5194, 0.6431, 0.7989], ["O", 0.1567, 0.3284, 0.9649], ["O", 0.6974, 0.0267, 0.8029], ["Ti", 0.002, 0.1887, 0.9454], ["O", 0.1684, 0.2137, 0.7855], ["O", 0.5473, 0.7517, 0.832], ["Ti", 0.5708, 0.7204, 0.872], ["O", 0.9998, 0.029, 0.9623], ["O", 0.6769, 0.3433, 0.6545], ["O", 0.5079, 0.5106, 0.9643], ["O", 0.3381, 0.6815, 0.6541], ["O", 0.8717, 0.7887, 0.7115], ["Ti", 0.7346, 0.2091, 0.8914], ["O", 0.6513, 0.3387, 0.9639], ["Ti", 0.4674, 0.6542, 0.6823], ["O", 0.8532, 0.1869, 0.9654], ["O", 0.3451, 0.2019, 0.8306], ["O", 0.8213, 0.6749, 0.9635], ["Ti", 0.3446, 0.8754, 0.8796]]}, "structure_after_r2scan": {"lattice_angstrom": [[9.228, 5.328, 0.0], [-9.228, 5.328, 0.0], [0.0, 0.0, 44.421]], "sites_fractional": [["Si", 0.0004, 0.4996, 0.6158], ["Si", 0.1617, 0.8326, 0.6167], ["Si", 0.9981, 0.9984, 0.6164], ["Si", 0.1637, 0.3305, 0.6182], ["Si", 0.3311, 0.6681, 0.617], ["Si", 0.3344, 0.1668, 0.6168], ["Si", 0.499, 0.502, 0.6181], ["Si", 0.6623, 0.8316, 0.6167], ["Si", 0.4942, 0.9995, 0.6169], ["Si", 0.668, 0.3351, 0.6163], ["Si", 0.8313, 0.6702, 0.6164], ["Si", 0.833, 0.1683, 0.616], ["C", 0.1655, 0.6667, 0.6027], ["C", 0.3298, 0.9996, 0.6022], ["C", 0.1663, 0.1662, 0.6038], ["C", 0.3309, 0.4992, 0.6042], ["C", 0.498, 0.8344, 0.6031], ["C", 0.5008, 0.3362, 0.6035], ["C", 0.6635, 0.6664, 0.6024], ["C", 0.8307, 0.9994, 0.6031], ["C", 0.6638, 0.1663, 0.6029], ["C", 0.8334, 0.5024, 0.6031], ["C", 0.9973, 0.8334, 0.602], ["C", 0.001, 0.3334, 0.6021], ["Si", 0.1666, 0.6665, 0.5603], ["Si", 0.3326, 0.9999, 0.5602], ["Si", 0.1666, 0.1664, 0.5606], ["Si", 0.3326, 0.4996, 0.5609], ["Si", 0.4997, 0.8336, 0.5604], ["Si", 0.5004, 0.3342, 0.5606], ["Si", 0.6658, 0.6664, 0.5602], ["Si", 0.8326, 0.9995, 0.5604], ["Si", 0.6658, 0.1663, 0.5603], ["Si", 0.8332, 0.5006, 0.5603], ["Si", 0.9995, 0.8333, 0.56], ["Si", 0.0009, 0.3335, 0.5601], ["C", 0.1667, 0.5, 0.5462], ["C", 0.3333, 0.8333, 0.5462], ["C", 0.1667, 1.0, 0.5462], ["C", 0.3333, 0.3333, 0.5462], ["C", 0.5, 0.6667, 0.5462], ["C", 0.5, 0.1667, 0.5462], ["C", 0.6667, 0.5, 0.5462], ["C", 0.8333, 0.8333, 0.5462], ["C", 0.6667, 1.0, 0.5462], ["C", 0.8333, 0.3333, 0.5462], ["C", 0.0, 0.6667, 0.5462], ["C", 0.0, 0.1667, 0.5462], ["Si", 0.1667, 0.5, 0.5036], ["Si", 0.3333, 0.8333, 0.5036], ["Si", 0.1667, 1.0, 0.5036], ["Si", 0.3333, 0.3333, 0.5036], ["Si", 0.5, 0.6667, 0.5036], ["Si", 0.5, 0.1667, 0.5036], ["Si", 0.6667, 0.5, 0.5036], ["Si", 0.8333, 0.8333, 0.5036], ["Si", 0.6667, 1.0, 0.5036], ["Si", 0.8333, 0.3333, 0.5036], ["Si", 0.0, 0.6667, 0.5036], ["Si", 0.0, 0.1667, 0.5036], ["C", 0.1667, 0.6667, 0.4894], ["C", 0.3333, 0.0, 0.4894], ["C", 0.1667, 0.1667, 0.4894], ["C", 0.3333, 0.5, 0.4894], ["C", 0.5, 0.8333, 0.4894], ["C", 0.5, 0.3333, 0.4894], ["C", 0.6667, 0.6667, 0.4894], ["C", 0.8333, 0.0, 0.4894], ["C", 0.6667, 0.1667, 0.4894], ["C", 0.8333, 0.5, 0.4894], ["C", 0.0, 0.8333, 0.4894], ["C", 0.0, 0.3333, 0.4894], ["Si", 0.1667, 0.6667, 0.4469], ["Si", 0.3333, 0.0, 0.4469], ["Si", 0.1667, 0.1667, 0.4469], ["Si", 0.3333, 0.5, 0.4469], ["Si", 0.5, 0.8333, 0.4469], ["Si", 0.5, 0.3333, 0.4469], ["Si", 0.6667, 0.6667, 0.4469], ["Si", 0.8333, 0.0, 0.4469], ["Si", 0.6667, 0.1667, 0.4469], ["Si", 0.8333, 0.5, 0.4469], ["Si", 0.0, 0.8333, 0.4469], ["Si", 0.0, 0.3333, 0.4469], ["C", 1.0, 0.5, 0.4328], ["C", 0.1667, 0.8333, 0.4328], ["C", 0.0, 0.0, 0.4328], ["C", 0.1667, 0.3333, 0.4328], ["C", 0.3333, 0.6667, 0.4328], ["C", 0.3333, 0.1667, 0.4328], ["C", 0.5, 0.5, 0.4328], ["C", 0.6667, 0.8333, 0.4328], ["C", 0.5, 1.0, 0.4328], ["C", 0.6667, 0.3333, 0.4328], ["C", 0.8333, 0.6667, 0.4328], ["C", 0.8333, 0.1667, 0.4328], ["Si", 1.0, 0.5, 0.3902], ["Si", 0.1667, 0.8333, 0.3902], ["Si", 0.0, 0.0, 0.3902], ["Si", 0.1667, 0.3333, 0.3902], ["Si", 0.3333, 0.6667, 0.3902], ["Si", 0.3333, 0.1667, 0.3902], ["Si", 0.5, 0.5, 0.3902], ["Si", 0.6667, 0.8333, 0.3902], ["Si", 0.5, 1.0, 0.3902], ["Si", 0.6667, 0.3333, 0.3902], ["Si", 0.8333, 0.6667, 0.3902], ["Si", 0.8333, 0.1667, 0.3902], ["C", 0.1667, 0.6667, 0.376], ["C", 0.3333, 0.0, 0.376], ["C", 0.1667, 0.1667, 0.376], ["C", 0.3333, 0.5, 0.376], ["C", 0.5, 0.8333, 0.376], ["C", 0.5, 0.3333, 0.376], ["C", 0.6667, 0.6667, 0.376], ["C", 0.8333, 0.0, 0.376], ["C", 0.6667, 0.1667, 0.376], ["C", 0.8333, 0.5, 0.376], ["C", 0.0, 0.8333, 0.376], ["C", 0.0, 0.3333, 0.376], ["H", 0.1667, 0.6667, 0.3519], ["H", 0.3333, 0.0, 0.3519], ["H", 0.1667, 0.1667, 0.3519], ["H", 0.3333, 0.5, 0.3519], ["H", 0.5, 0.8333, 0.3519], ["H", 0.5, 0.3333, 0.3519], ["H", 0.6667, 0.6667, 0.3519], ["H", 0.8333, 0.0, 0.3519], ["H", 0.6667, 0.1667, 0.3519], ["H", 0.8333, 0.5, 0.3519], ["H", 0.0, 0.8333, 0.3519], ["H", 0.0, 0.3333, 0.3519], ["Si", 0.0025, 0.5005, 0.0], ["Si", 0.1664, 0.8291, 0.0], ["Si", 0.0011, 0.0024, 0.9994], ["Si", 0.1675, 0.3326, 0.0013], ["Si", 0.332, 0.6656, 0.0002], ["Si", 0.3392, 0.167, 0.9989], ["Si", 0.5005, 0.4987, 0.0013], ["Si", 0.667, 0.8305, 0.0012], ["Si", 0.5071, 0.9945, 0.9971], ["Si", 0.6661, 0.3334, 0.0001], ["Si", 0.8344, 0.667, 0.0003], ["Si", 0.836, 0.1696, 0.0017], ["C", 0.1674, 0.6654, 0.0153], ["C", 0.3378, 0.9977, 0.0117], ["C", 0.1704, 0.1658, 0.0136], ["C", 0.334, 0.5, 0.0138], ["C", 0.5003, 0.8301, 0.0141], ["C", 0.5006, 0.333, 0.0148], ["C", 0.6678, 0.6653, 0.015], ["C", 0.8335, 0.9995, 0.0142], ["C", 0.6663, 0.1654, 0.0133], ["C", 0.8349, 0.4999, 0.0135], ["C", 0.0014, 0.8351, 0.0132], ["C", 0.0023, 0.335, 0.0152], ["Si", 0.1668, 0.6662, 0.057], ["Si", 0.3347, 0.9995, 0.0556], ["Si", 0.1675, 0.1662, 0.0564], ["Si", 0.3332, 0.5001, 0.0567], ["Si", 0.4996, 0.8329, 0.0566], ["Si", 0.4998, 0.3331, 0.0568], ["Si", 0.6668, 0.6663, 0.0571], ["Si", 0.8334, 0.9997, 0.0567], ["Si", 0.6658, 0.1659, 0.0563], ["Si", 0.8336, 0.4999, 0.0564], ["Si", 0.0002, 0.8339, 0.0563], ["Si", 0.0004, 0.3341, 0.0571], ["C", 0.1667, 0.5, 0.0707], ["C", 0.3333, 0.8333, 0.0707], ["C", 0.1667, 1.0, 0.0707], ["C", 0.3333, 0.3333, 0.0707], ["C", 0.5, 0.6667, 0.0707], ["C", 0.5, 0.1667, 0.0707], ["C", 0.6667, 0.5, 0.0707], ["C", 0.8333, 0.8333, 0.0707], ["C", 0.6667, 1.0, 0.0707], ["C", 0.8333, 0.3333, 0.0707], ["C", 0.0, 0.6667, 0.0707], ["C", 0.0, 0.1667, 0.0707], ["Si", 0.1667, 0.5, 0.1134], ["Si", 0.3333, 0.8333, 0.1134], ["Si", 0.1667, 1.0, 0.1134], ["Si", 0.3333, 0.3333, 0.1134], ["Si", 0.5, 0.6667, 0.1134], ["Si", 0.5, 0.1667, 0.1134], ["Si", 0.6667, 0.5, 0.1134], ["Si", 0.8333, 0.8333, 0.1134], ["Si", 0.6667, 1.0, 0.1134], ["Si", 0.8333, 0.3333, 0.1134], ["Si", 0.0, 0.6667, 0.1134], ["Si", 0.0, 0.1667, 0.1134], ["C", 0.1667, 0.6667, 0.1276], ["C", 0.3333, 0.0, 0.1276], ["C", 0.1667, 0.1667, 0.1276], ["C", 0.3333, 0.5, 0.1276], ["C", 0.5, 0.8333, 0.1276], ["C", 0.5, 0.3333, 0.1276], ["C", 0.6667, 0.6667, 0.1276], ["C", 0.8333, 0.0, 0.1276], ["C", 0.6667, 0.1667, 0.1276], ["C", 0.8333, 0.5, 0.1276], ["C", 0.0, 0.8333, 0.1276], ["C", 0.0, 0.3333, 0.1276], ["Si", 0.1667, 0.6667, 0.1701], ["Si", 0.3333, 0.0, 0.1701], ["Si", 0.1667, 0.1667, 0.1701], ["Si", 0.3333, 0.5, 0.1701], ["Si", 0.5, 0.8333, 0.1701], ["Si", 0.5, 0.3333, 0.1701], ["Si", 0.6667, 0.6667, 0.1701], ["Si", 0.8333, 0.0, 0.1701], ["Si", 0.6667, 0.1667, 0.1701], ["Si", 0.8333, 0.5, 0.1701], ["Si", 0.0, 0.8333, 0.1701], ["Si", 0.0, 0.3333, 0.1701], ["C", 1.0, 0.5, 0.1841], ["C", 0.1667, 0.8333, 0.1841], ["C", 0.0, 0.0, 0.1841], ["C", 0.1667, 0.3333, 0.1841], ["C", 0.3333, 0.6667, 0.1841], ["C", 0.3333, 0.1667, 0.1841], ["C", 0.5, 0.5, 0.1841], ["C", 0.6667, 0.8333, 0.1841], ["C", 0.5, 1.0, 0.1841], ["C", 0.6667, 0.3333, 0.1841], ["C", 0.8333, 0.6667, 0.1841], ["C", 0.8333, 0.1667, 0.1841], ["Si", 1.0, 0.5, 0.2267], ["Si", 0.1667, 0.8333, 0.2267], ["Si", 0.0, 0.0, 0.2267], ["Si", 0.1667, 0.3333, 0.2267], ["Si", 0.3333, 0.6667, 0.2267], ["Si", 0.3333, 0.1667, 0.2267], ["Si", 0.5, 0.5, 0.2267], ["Si", 0.6667, 0.8333, 0.2267], ["Si", 0.5, 1.0, 0.2267], ["Si", 0.6667, 0.3333, 0.2267], ["Si", 0.8333, 0.6667, 0.2267], ["Si", 0.8333, 0.1667, 0.2267], ["C", 0.1667, 0.6667, 0.2409], ["C", 0.3333, 0.0, 0.2409], ["C", 0.1667, 0.1667, 0.2409], ["C", 0.3333, 0.5, 0.2409], ["C", 0.5, 0.8333, 0.2409], ["C", 0.5, 0.3333, 0.2409], ["C", 0.6667, 0.6667, 0.2409], ["C", 0.8333, 0.0, 0.2409], ["C", 0.6667, 0.1667, 0.2409], ["C", 0.8333, 0.5, 0.2409], ["C", 0.0, 0.8333, 0.2409], ["C", 0.0, 0.3333, 0.2409], ["H", 0.1667, 0.6667, 0.265], ["H", 0.3333, 0.0, 0.265], ["H", 0.1667, 0.1667, 0.265], ["H", 0.3333, 0.5, 0.265], ["H", 0.5, 0.8333, 0.265], ["H", 0.5, 0.3333, 0.265], ["H", 0.6667, 0.6667, 0.265], ["H", 0.8333, 0.0, 0.265], ["H", 0.6667, 0.1667, 0.265], ["H", 0.8333, 0.5, 0.265], ["H", 0.0, 0.8333, 0.265], ["H", 0.0, 0.3333, 0.265], ["O", 0.3612, 0.2536, 0.9042], ["O", 0.4509, 0.9948, 0.7587], ["O", 0.8523, 0.4633, 0.7051], ["O", 0.6601, 0.2527, 0.8082], ["O", 0.369, 0.0373, 0.8698], ["Ti", 0.7689, 0.8335, 0.7384], ["O", 0.4206, 0.9562, 0.8151], ["O", 0.1622, 0.6561, 0.7268], ["O", 0.3073, 0.4899, 0.705], ["O", 0.6407, 0.1099, 0.856], ["Ti", 0.4883, 0.1613, 0.6772], ["O", 0.4463, 0.2553, 0.7671], ["Ti", 0.7647, 0.1095, 0.7209], ["O", 0.7207, 0.2273, 0.7487], ["O", 0.3626, 0.178, 0.9623], ["O", 0.5476, 0.308, 0.7087], ["O", 0.0173, 0.5116, 0.9631], ["O", 0.6568, 0.7524, 0.9128], ["Ti", 0.2061, 0.4275, 0.8785], ["O", 0.506, 0.8438, 0.8929], ["O", 0.0859, 0.9992, 0.8816], ["O", 0.0561, 0.2479, 0.9059], ["O", 0.42, 0.7148, 0.7737], ["O", 0.1215, 0.6058, 0.7925], ["O", 0.1726, 0.248, 0.8581], ["Ti", 0.8384, 0.8571, 0.6763], ["O", 0.8239, 0.5227, 0.7769], ["Ti", 0.1151, 0.0699, 0.7539], ["O", 0.3194, 0.667, 0.9627], ["O", 0.9217, 0.9759, 0.7583], ["Ti", 0.6138, 0.9046, 0.9311], ["O", 0.5686, 0.4805, 0.8076], ["Ti", 0.5262, 0.1816, 0.7406], ["O", 0.6189, 0.6764, 0.7061], ["O", 0.0031, 0.8324, 0.8288], ["O", 0.6622, 0.8144, 0.964], ["O", 0.9577, 0.2854, 0.7085], ["O", 0.1553, 0.8025, 0.9638], ["Ti", 0.7333, 0.4844, 0.8787], ["O", 0.1569, 0.3179, 0.6555], ["O", 0.9482, 0.3134, 0.7957], ["O", 0.6555, 0.8171, 0.6542], ["Ti", 0.2991, 0.6167, 0.7371], ["O", 0.1969, 0.7389, 0.8531], ["Tb", 0.6975, 0.5278, 0.6904], ["Ti", 0.7935, 0.1853, 0.8194], ["O", 0.8753, 0.5131, 0.8398], ["O", 0.1411, 0.5391, 0.9011], ["O", 0.477, 0.0015, 0.6537], ["O", 0.8471, 0.3893, 0.8908], ["Ti", 0.2735, 0.1515, 0.8727], ["O", 0.3569, 0.1764, 0.6535], ["O", 0.9858, 0.9867, 0.6534], ["Ti", 0.0355, 0.5716, 0.8687], ["Ti", 0.4974, 0.1267, 0.8347], ["Ti", 0.7325, 0.4557, 0.81], ["O", 0.6597, 0.9402, 0.7453], ["O", 0.6009, 0.3412, 0.8586], ["Ti", 0.1462, 0.3096, 0.6964], ["O", 0.4042, 0.5491, 0.8775], ["O", 0.6667, 0.1462, 0.6949], ["O", 0.5354, 0.9754, 0.9605], ["Tb", 0.2789, 0.8216, 0.688], ["O", 0.9905, 0.4855, 0.6528], ["O", 0.1591, 0.1732, 0.7164], ["O", 0.4306, 0.7577, 0.709], ["O", 0.1525, 0.8268, 0.6525], ["O", 0.385, 0.0443, 0.708], ["O", 0.5037, 0.5145, 0.6555], ["O", 0.1634, 0.9408, 0.7635], ["O", 0.3334, 0.4674, 0.8028], ["Ti", 0.538, 0.9185, 0.7781], ["O", 0.9526, 0.6718, 0.8867], ["Ti", 0.6636, 0.6301, 0.9419], ["O", 0.6667, 0.7089, 0.7696], ["O", 0.1309, 0.4685, 0.846], ["Ti", 0.9297, 0.8156, 0.864], ["Ti", 0.5102, 0.2777, 0.9347], ["O", 0.6405, 0.4784, 0.916], ["Ti", 0.1425, 0.454, 0.7991], ["O", 0.7181, 0.647, 0.8636], ["Tb", 0.1777, 0.8281, 0.803], ["Ti", 0.361, 0.3014, 0.7974], ["Ti", 0.9768, 0.1084, 0.8742], ["Ti", 0.1682, 0.6622, 0.9424], ["O", 0.8158, 0.9788, 0.7026], ["O", 0.8984, 0.1998, 0.8546], ["O", 0.2465, 0.8159, 0.9125], ["Ti", 0.8549, 0.3399, 0.6757], ["O", 0.7736, 0.0613, 0.9134], ["O", 0.8219, 0.6819, 0.6532], ["O", 0.8296, 0.921, 0.8662], ["O", 0.163, 0.4413, 0.7564], ["O", 0.8405, 0.1872, 0.6521], ["O", 0.5784, 0.174, 0.9135], ["Tb", 0.9488, 0.4541, 0.7483], ["Ti", 0.528, 0.631, 0.7985], ["O", 0.154, 0.3237, 0.9643], ["O", 0.7071, 0.0169, 0.8024], ["Ti", 0.0004, 0.1815, 0.9452], ["O", 0.1756, 0.2007, 0.7852], ["O", 0.5596, 0.7427, 0.8313], ["Ti", 0.5819, 0.7121, 0.8715], ["O", 0.9985, 0.024, 0.9623], ["O", 0.6775, 0.3372, 0.6545], ["O", 0.5059, 0.504, 0.9639], ["O", 0.3402, 0.6792, 0.6541], ["O", 0.8768, 0.7798, 0.7107], ["Ti", 0.7302, 0.1941, 0.892], ["O", 0.6528, 0.3336, 0.9637], ["Ti", 0.4759, 0.655, 0.6806], ["O", 0.853, 0.1824, 0.9651], ["O", 0.3538, 0.1859, 0.8295], ["O", 0.8226, 0.671, 0.9633], ["Ti", 0.3421, 0.8574, 0.88]]}, "definitions": "The barrier for holes is the channel's valence edge less the insulator's, and that for electrons is the insulator's conduction edge less the channel's. By our own rule, the glass's valence edge passes over one filled level for every 20 anions, which in oxides usually puts it 0.2 to 0.7 eV under the highest, and with nitrogen can put it further. Its conduction edge passes over up to as many empty levels that are spread over fewer than ten atoms.", "run_times": ["r²SCAN and HSE06 on the channel's crystal in our DFT code (8 atoms): 8 s on 16 vCPUs (Intel Xeon).", "melt, quench and vibrations of the glass with PET-MAD, 6 runs (106 atoms): 2,047 to 2,187 s each on 4 vCPUs (AMD EPYC).", "r²SCAN relaxation of the glass in our DFT code, 6 runs (106 atoms): 229 to 1,179 s each on 16 vCPUs (AMD EPYC, Intel Xeon).", "levels of the glass in our DFT code, once with HSE06 and twice with dielectric-dependent PBE0, 6 runs (106 atoms): 291 to 486 s each on 16 vCPUs (AMD EPYC, Intel Xeon).", "melt and quench of the insulator on the channel with PET-MAD, 10 runs (283 atoms): 989 to 1,533 s each on 16 vCPUs (AMD EPYC, Intel Xeon).", "r²SCAN relaxation of the stack in our DFT code, 10 runs (379 atoms): 213 to 399 s each on 16 vCPUs (AMD EPYC, Intel Xeon)."]}